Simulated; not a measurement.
{"step": "Si–H → H in one of that atom's back bonds, in a cell of charge −1", "site": "a dangling bond on Si, backed by three Si (a centre of the Pb family)", "place": "1.1 Å into the Si from interface 1, Si(001) under SiO₂", "stack": "SiO₂ on Si(001) (model 2)", "series": ["H that leaves one passivated site, to end in a back bond (at H132, a dangling bond on Si, backed by three Si (a centre of the Pb family)) in a stack of SiO₂ on Si(001) (model 2), by the charge", "the step X–H → H in one of that atom's back bonds, in a cell of charge −1 (X is the site's own atom), at the dangling bonds in a stack of SiO₂ on Si(001) (model 2)"], "model": "The clean cell has 257 atoms and is 12.2 × 12.2 Å in the plane. It repeats 18 Å of Si and 12 Å of amorphous SiO₂, with no vacuum. In the plane the Si has r²SCAN's lattice constant (a = 5.444 Å). The film is one small, fully bonded network of about 2.2 g/cm³, which stands in for the glass. The channel's atoms with one, two and three bonds to O number 5, 4 and 3 at interface 1, and 3, 4 and 5 at interface 2. The cell is one of 48 networks that were annealed by switching bonds under a model of springs, with six H atoms on chosen sorts of site. The learned potential PET-MAD relaxed the lowest, and r²SCAN chose among eight for a low energy, a clean gap, a small field in the channel and a usual density. The cell was aged until 47 anneals and pushes with PET-MAD proposed nothing that r²SCAN put 0.01 eV lower. r²SCAN then relaxed its atoms and its period. A real interface has many local structures, and this is only one.", "method": "Plane-wave PAW DFT in our DFT code, with waves that fade out about a cutoff of 510 eV and end at 561, the one k-point (¼, ¼, ¼) and 0.01 eV of Gaussian smearing. A model of springs sketched routes for this step, with its possible partners and the sides from which they meet. A learned potential followed those, and proposed 2 routes. The meta-GGA r²SCAN took a single point at each one's top, and relaxed the ends of each, with all atoms free in a fixed lattice. It ran a climbing-image nudged elastic band of five inner images on 1 of them. The values in the screened hybrid HSE06 and the double range-separated hybrid HISS are single points on r²SCAN's structures. A charge's periodic images are removed by this study's own solution of Komsa and Pasquarello's model for layered dielectrics. A band edge is the bulk's in the same functional, lined up by the potential in its layer. Every functional's start, top and end were solved with a search for lower electronic states. This is one step at one site of one model, and another mechanism can be lower. The energies have no vibrations, tunnelling or temperature.", "known_errors": "Against 10 measured activation energies of H₂'s reaction with dangling bonds and of the H's loss, with zero-point terms, HSE06 was 0.35 eV off on average (16% of their size). That missed our marks, but beat predicting no change between like cases. The others' mean misses were: HISS 0.36 eV (17%), r²SCAN 0.39 eV (18%). At the Si and Ge of a channel, its barriers counted from H₂ in the gas were on average 0.33 eV too low (21%), and its energies to free an H atom 0.48 eV too high (18%). Some of the measured barriers count from H₂ dissolved in the oxide, which could move that first error by 0.1 eV (6%) either way. Those are all in Si, SiGe, SiC or SiO₂, and no other material's, passivant's or step's energy was checked. This stack's HSE06 barrier for holes from Si into amorphous SiO₂, as a mean over its interfaces, is 0.73 eV (16%) under the median of 4 laboratories' measurements. This stack's HSE06 barrier for electrons from the valence edge of Si into amorphous SiO₂, as a mean over its interfaces, is 0.51 eV (12%) under the median of 2 laboratories' measurements. In 162 cases drawn at random, a wider search from another seed found a top over 0.1 eV lower in r²SCAN for 11, by up to 1.05 eV (65% of its barrier). In 124 cases, VASP's r²SCAN barrier on the same structures differed by 0.01 eV on average (0.9%).", "notes": ["The hybrids' values are single points on r²SCAN's path.", "In HSE06, HISS and r²SCAN throughout the step a carrier stays in the stack's own bands, or on atoms further from the site, so the reacting atoms have another charge than the cell's, and the energies have no correction."], "conventions": "The reaction energy is the end's less the start's. Each is this route's own local minimum, with the reactants or the products side by side, and their lowest form can lie well under it. Atoms keep their numbers in the clean stack, but for added ones and the site's own H, which follow those, and z runs across the layers. Each near atom is given in one periodic image, so a bond may cross the cell's edge. An IAO charge is an atom's charge in our DFT code's intrinsic atomic orbitals. This thin cell's gap is wider than the bulk's, so it can hold a carrier on atoms that it would leave in a thick layer.", "bonds_in_r²SCAN": {"broken": ["Si123–Si131"], "formed": ["Si131–H258"]}, "barrier_eV": {"HSE06": 1.7, "HISS": 1.86, "r²SCAN": 1.62}, "reverse_barrier_eV": {"HSE06": 0.23, "HISS": 0.29, "r²SCAN": 0.19}, "reaction_energy_eV": {"HSE06": 1.47, "HISS": 1.57, "r²SCAN": 1.43}, "agreement_of_the_functionals": {"spread_of_the_barrier": "0.24 eV, or 14% of HSE06's barrier", "all_give_the_reaction_energy_one_sign": true}, "paths": {"r²SCAN": {"distance_along_it_angstrom": [0.0, 0.52, 0.96, 1.51, 2.0, 2.55, 3.07], "uncorrected_energy_eV": [0.0, 0.1, 0.37, 1.14, 1.62, 1.47, 1.43], "lengths_angstrom": {"Si123–Si131": [2.41, 2.38, 2.36, 2.51, 2.85, 3.19, 3.32], "Si131–H258": [3.3, 2.99, 2.63, 2.12, 1.81, 1.62, 1.6]}}}, "hydrogen's_vibrations_in_r²SCAN": {"moving_atoms_with_all_others_held": ["H258"], "harmonic_modes_per_cm": {"start": [611, 622, 2175], "top": [374, 697, 1898], "end": [675, 804, 1559]}, "note": "The top's unstable mode needs atoms that are held here, so it isn't among these, and the top's zero-point term keeps a mode too many.", "zero_point_energy_to_add_eV": {"barrier": {"H": -0.027, "D": -0.019}, "reverse_barrier": {"H": -0.004, "D": -0.003}, "reaction_energy": {"H": -0.023, "D": -0.016}}}, "rates": {"about": "Estimates as (kT/h) exp(−barrier/kT), with any zero-point term above, and with no entropy or tunnelling. They are for atoms that already lie as at that end, so the supply of a reactant isn't in them. A barrier under 0.15 eV has none, nor has a path with no top between its ends, or an end that is held or that lies over a dip. The isotope ratio is from the harmonic partition functions of the modes above. An error of 0.1 eV is a factor of 18 at 125 °C, and of 6 at 400 °C.", "forward at 125 °C": {"log10_per_second": {"HSE06": -8.3, "HISS": -10.3, "r²SCAN": -7.2}, "spread_in_decades": 3.1, "rate_over_that_with_D_for_every_moving_H": 1.2}, "forward at 400 °C": {"log10_per_second": {"HSE06": 0.6, "HISS": -0.6, "r²SCAN": 1.2}, "spread_in_decades": 1.8, "rate_over_that_with_D_for_every_moving_H": 1.1}, "reverse at 125 °C": {"log10_per_second": {"HSE06": 10.1, "HISS": 9.3, "r²SCAN": 10.6}, "spread_in_decades": 1.3, "rate_over_that_with_D_for_every_moving_H": 0.9}, "reverse at 400 °C": {"log10_per_second": {"HSE06": 11.5, "HISS": 11.0, "r²SCAN": 11.8}, "spread_in_decades": 0.8, "rate_over_that_with_D_for_every_moving_H": 1.0}}, "electrons_in_HSE06": {"gap of Si, eV": 1.13, "start": {"iao_charges": {"H258": -0.06, "Si123": 0.01, "Si131": 1.04}, "hirshfeld_spins": {"Si18": 0.01, "Si16": 0.01, "Si35": 0.01, "Si40": 0.01}}, "top": {"iao_charges": {"H258": -0.07, "Si123": -0.12, "Si131": 1.14}, "hirshfeld_spins": {"Si18": 0.02, "Si16": 0.01, "Si35": 0.01, "Si40": 0.01}}, "end": {"iao_charges": {"H258": -0.17, "Si123": -0.05, "Si131": 1.22}, "hirshfeld_spins": {"Si123": 0.03, "Si103": 0.01, "Si72": 0.01, "Si88": 0.01}}}, "ends_in_r²SCAN": {"start": [{"atom": "H258", "bonds_angstrom": {"Si123": 1.485}}, {"atom": "Si123", "bonds_angstrom": {"H258": 1.485, "Si113": 2.356, "Si112": 2.378, "Si131": 2.413}, "bond_angles_degrees": [105.0, 106.1, 106.4, 109.4, 113.5, 116.0]}, {"atom": "Si131", "bonds_angstrom": {"O191": 1.626, "O221": 1.642, "Si128": 2.313, "Si123": 2.413}, "bond_angles_degrees": [106.5, 106.7, 107.5, 110.1, 110.9, 114.9]}], "end": [{"atom": "H258", "bonds_angstrom": {"Si131": 1.598, "Si123": 1.773}, "bond_angles_degrees": [159.2]}, {"atom": "Si123", "bonds_angstrom": {"H258": 1.773, "Si113": 2.371, "Si112": 2.382}, "bond_angles_degrees": [95.9, 97.8, 103.9]}, {"atom": "Si131", "bonds_angstrom": {"H258": 1.598, "O191": 1.606, "O221": 1.615, "Si128": 2.312}, "bond_angles_degrees": [104.8, 105.7, 109.4, 111.5, 111.9, 113.2]}]}, "near_atoms_in_r²SCAN_angstrom": {"start": {"H258": [0.39, -1.46, -0.39], "Si123": [0.02, -0.34, -1.29], "Si131": [-0.32, 1.75, -0.13], "O191": [-1.31, 1.67, 1.16], "O219": [0.55, -1.21, 2.18], "O221": [1.1, 2.36, 0.41], "O190": [-1.89, -1.74, 1.24], "Si7": [-1.03, -1.32, 2.55], "Si113": [1.89, 0.04, -2.67], "Si112": [-1.8, -1.1, -2.61], "O201": [-1.62, 0.05, 3.15], "O220": [2.75, -2.04, 0.99], "Si154": [-2.06, 1.5, 2.57], "Si162": [1.88, -2.14, 2.34], "Si128": [-1.17, 3.24, -1.68], "Si122": [2.48, 3.15, 0.07], "O255": [3.53, 2.08, -0.53], "Si104": [1.31, 1.79, -4.13], "Si119": [-2.98, 2.36, -2.85], "Si114": [0.76, 3.73, -2.94], "Si110": [-2.35, 0.55, -4.18], "Si103": [2.49, -1.92, -3.88], "O238": [-1.82, 4.61, -1.02], "O254": [1.22, -4.89, 0.27], "Si101": [-1.18, -3.07, -3.86]}, "top, those over 0.1 Å from the start": {"H258": [0.0, 0.0, 0.0], "Si123": [0.15, -0.77, -1.33]}, "end, those over 0.1 Å from the start": {"H258": [-0.21, 0.42, -0.34], "Si123": [0.2, -1.04, -1.27], "Si131": [-0.35, 1.97, 0.02], "O191": [-1.33, 2.0, 1.29], "O221": [1.12, 2.45, 0.46], "O201": [-1.57, 0.11, 3.06], "Si154": [-2.1, 1.57, 2.64]}}, "other_routes_in_r²SCAN": ["Its end relaxed to the start's bonds, or most of the way."], "run_times": ["r²SCAN relaxation in our DFT code (257 atoms): 65 s on 16 vCPUs (AMD EPYC).", "r²SCAN single point with a search for lower states in our DFT code, 4 runs (257 atoms): 113 to 526 s each on 16 vCPUs (AMD EPYC, Intel Xeon, Intel Xeon 6975P-C).", "sketches of the reaction's routes from a model of springs: 5 s on 2 vCPUs (AMD EPYC).", "searches for saddles and their ends with a learned potential, and not DFT (257 atoms): 15 s on one shared H100.", "r²SCAN single point in our DFT code, 2 runs (257 atoms): 139 to 142 s each on 16 vCPUs (Intel Xeon, Intel Xeon 6975P-C).", "r²SCAN relaxation of a reaction's end in our DFT code, 4 runs (257 atoms): 136 to 453 s each on 16 vCPUs (AMD EPYC, Intel Xeon, Intel Xeon 6975P-C).", "r²SCAN elastic band in our DFT code (257 atoms): 768 s on 32 vCPUs (AMD EPYC).", "HSE06 single point with a search for lower states in our DFT code, 3 runs (257 atoms): 1,026 to 1,380 s each on 32 vCPUs (AMD EPYC 9755, Intel Xeon).", "HSE06 single point with a search for lower states in our DFT code (257 atoms): 34 s on one H100.", "HISS single point with a search for lower states in our DFT code, 3 runs (257 atoms): 681 to 1,807 s each on 32 vCPUs (AMD EPYC, AMD EPYC 9755, Intel Xeon).", "HISS single point with a search for lower states in our DFT code (257 atoms): 48 s on one H100.", "r²SCAN displacements of hydrogen in our DFT code, 3 runs (257 atoms): 292 to 456 s each on 16 vCPUs (AMD EPYC)."]}